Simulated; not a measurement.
{"what": "Modifying a surface, as before an etch: NH₂ replaced by F, on a rearranged form of α-cristobalite SiO₂(101) with NH₂", "coverage": "6 exchanges in the cell, which is 3.7 per nm², or 3/2 for each (1×1) cell of the unreconstructed face", "series": "The coverage changes, through 1, 2, 4, 6 and 8 in the cell.", "method": "Plane-wave PAW DFT in our DFT code, with a smooth cutoff centred on 570 eV, a Γ-centred 2×2 mesh, a dipole correction, and Gaussian smearing of 0.02 eV, extrapolated to zero. Slabs and gases were relaxed in r²SCAN+rVV10. RPBE, rev-vdW-DF2 and HSE06 are single points on the r²SCAN+rVV10 structures and lattice, and of those only rev-vdW-DF2 has dispersion. The cell keeps the untreated lattice, so a modified layer can be strained. Energies have no zero-point, thermal or spin–orbit terms, and none is a barrier. Each slab's energy had a search for lower electronic states, spin-polarised ones included (a lighter one in HSE06). Each gas is the lowest of a few shapes, in each functional's own lowest spin, which needn't be the measured ground state.", "starting_surface": "H₂₄N₈O₅₆Si₃₂, over 163.2 Å². The slab was cut from the bulk crystal, with two sheets of tetrahedra. Its lowest layers are held at the bulk's places, and their cut bonds are capped with H. Its top was annealed with the learned potential PET-MAD-S 1.6, and r²SCAN+rVV10 then chose among several forms. Its top sheet keeps the crystal's tilts. In r²SCAN+rVV10 another pattern of tilts is lower, by 9 meV for each NH₂. All that, and any count in its name, describes the surface as it was first made. A further search with nothing added, on learned potentials and then in DFT, found a rearranged form, which is the start here. Its energy against the first, in eV a cell, is -0.12 in r²SCAN+rVV10, +0.04 in RPBE and -0.10 in rev-vdW-DF2. Back bonds broken: none. New ones: none. A real surface needn't have this form.", "search": "Basin hopping with short anneals, on the learned potentials PET-MAD-XS and PET-MAD-S (1.6), which have no spin, tried 7,137 structures, with the added atoms on the surface, in its bonds and beneath it. The lowest from a search that began on the surface as it was first made was a start and a candidate too. The lowest structures with other added elements were also tried here, first on a learned potential. The surface's own atoms could move, but none was added or lost beyond the exchange, which fixes only the net composition. A structure didn't count if a molecule had come off (but for a hydride that hydrogen bonds hold), if two like added atoms had bonded, if one lay among the held atoms, or if it stood over 6 Å above the starting top. DFT calculated 18 of them and relaxed 8, with PET-MAD-S choosing the optimiser's steps. The lowest in this cell needn't be the real surface's form, nor one that it can reach.", "known_errors": "This surface's values haven't been checked against measurements. On elemental metals, r²SCAN+rVV10 overbound 14 measured adatoms by a mean 12% of their bonds (0.41 eV), and RPBE erred by 5%. Against nine measured enthalpies of reactions among main-group gases, the bare electronic energies were off by a mean 2% (0.16 eV) in r²SCAN+rVV10, 8% in RPBE, 5% in rev-vdW-DF2 and 2% in HSE06. Against four of tungsten's fluorides, which also lack spin–orbit coupling, r²SCAN+rVV10 overbound by a mean 7% (0.9 eV). Removal energies haven't been checked against measurements, and aren't etch rates. They can jump by several eV between coverages, with how well the hole heals. Of about 1,600 whose remaining atoms another calculation also reached, a fifth were over 10% lower with the rest in its lowest known form. RPBE's removal energies can be far below the others'. In one test each on Si, TiN and HfO₂, relaxing the slabs in RPBE at its own volume raised them by 1, 5 and 19% (up to 0.65 eV), which closed under a fifth of that difference. A second search, twice as hard and from another seed, ended over 0.05 eV a cell above or below the first in 3 of 78 plain overlayers, and in 33 of 76 rebuilt layers. Those 33 differed by a median 3% of the mean reaction energy (0.04 eV), and four by over 10%. On the same structures and one k-point, VASP differed from our DFT code by a mean 0.7% in both 173 reaction energies (0.01 eV) and 100 removal energies (0.03 eV).", "lowest_structure_in_r²SCAN+rVV10": "The added atoms lie on the surface, and break none of its back bonds.", "reaction_energies_eV (negative is downhill)": [{"reaction": "NH₂(surface) + HF(g) → F(surface) + NH₃(g)", "mean_from_the_starting_surface": {"r²SCAN+rVV10": -0.83, "RPBE": -0.9, "rev-vdW-DF2": -0.75, "HSE06": -0.84}, "methods_on_its_sign": "they agree", "mean_from_4_to_6_in_the_cell": {"r²SCAN+rVV10": -0.81, "RPBE": -0.83, "rev-vdW-DF2": -0.73, "HSE06": -0.8}}, {"reaction": "NH₂(surface) + 1/2 F₂(g) → F(surface) + 1/2 N₂(g) + H₂(g)", "mean_from_the_starting_surface": {"r²SCAN+rVV10": -2.65, "RPBE": -2.79, "rev-vdW-DF2": -2.62, "HSE06": -2.63}, "methods_on_its_sign": "they agree"}], "the_modified_layer": {"about": "All in r²SCAN+rVV10, as means over each group. For the surface's own atoms, two numbers are the values before and after the modification. Bonds are judged by distance. A back bond joins two of the starting surface's atoms, other than H and terminal groups, and counts as broken once it's 25% longer or another atom has gone into it. ICOHP (more negative for a stronger covalent bond, and not a bond energy) and the bond order ICOBI come from our DFT code's own, still provisional projection, and compare only between bonds of the same elements. Bader's charges are left out where their basins are in doubt. Löwdin's depend on the projection, and show only trends.", "added_atoms": [{"atoms": "6 F, bonded to 1 Si", "height_over_those_Å": 1.45, "Bader_charge_e": -0.86, "Löwdin_charge_e": -0.48, "F–Si": {"length_Å": 1.574, "ICOHP_eV": -9.1, "ICOBI": 0.68}}], "lowest_and_highest_added_atom_over_the_starting_top_Å": [-1.35, -0.9], "mean_distance_to_the_nearest_like_added_atom_Å": {"F": 3.74}, "the_surface's_atoms": [{"atoms": "6 Si, bonded to 1 F of the added atoms", "rise_Å": -0.02, "Bader_charge_e": [3.33, 3.37], "change_of_Löwdin_charge_e": 0.15, "back_bonds_an_atom": {"before": 3.0, "kept": 3.0}, "kept_back_bonds": {"to": "O", "length_Å": [1.623, 1.609], "ICOHP_eV": [-8.88, -9.13], "ICOBI": [0.745, 0.767]}}], "broken_back_bonds_in_the_cell": 0}, "levels_eV": {"about": "The edges are the highest filled and lowest empty levels on the mesh, from the vacuum over the top face. The whole slab's are often states of its untreated back, so the upper half's take only levels with a third or more of their weight above about the starting slab's middle, and can jump by 1 eV or more as a level crosses that share. They are a thin slab's, which may be surface states, and aren't the bulk's ionisation energy or electron affinity.", "edges": {"r²SCAN+rVV10": {"before": {"whole_slab": [-5.96, -0.47], "upper_half": [-5.96, -0.47]}, "after": {"whole_slab": [-7.21, -1.71], "upper_half": [-7.21, -1.71]}}, "HSE06": {"before": {"whole_slab": [-6.72, -0.58], "upper_half": [-6.72, -0.58]}, "after": {"whole_slab": [-8.0, -1.49], "upper_half": [-8.0, -1.49]}}}, "rise_of_the_vacuum_level_over_the_held_atoms'_potential": {"r²SCAN+rVV10": 1.89, "RPBE": 1.82, "rev-vdW-DF2": 1.85, "HSE06": 1.93}}, "other_structures": {"others_that_r²SCAN+rVV10_relaxed_to_within_0.01_to_0.2_eV_a_cell": 4, "some_with_other_sites_or_bonds (which needn't be the next lowest)": [{"r²SCAN+rVV10_energy_above_this_one_eV_a_cell": 0.47, "added_atoms": "5 F bonded to 1 Si; 1 F bonded to 1 Si, with at least one of those over 0.6 Å above it. Broken bonds of the surface's own: 0."}]}, "structure": {"about": "Relaxed in r²SCAN+rVV10, in Cartesian Å, and without its 56 deepest atoms.", "cell": [[12.857, 0.0, 0.0], [-2.052, 12.692, 0.0], [0.0, 0.0, 29.0]], "added": ["F 3.28 2.15 10.24", "F 8.68 8.50 10.24", "F -0.42 5.28 10.22", "F 4.98 11.62 10.22", "F 1.34 11.07 9.78", "F 8.80 4.72 9.78"], "others": ["H 0.35 1.21 10.61", "H 5.76 7.56 10.61", "H 4.70 8.80 10.24", "H 12.16 2.46 10.23", "N 5.12 7.93 9.93", "N 12.57 1.59 9.93", "O 4.80 3.67 8.83", "O 10.20 10.01 8.83", "O 1.10 6.81 8.82", "O 8.55 0.46 8.82", "Si 3.50 2.72 8.79", "Si 8.90 9.07 8.79", "Si -0.21 5.88 8.78", "Si 5.19 12.22 8.78", "O 11.34 6.73 8.39", "O 5.94 0.39 8.39", "O 2.19 3.56 8.37", "O 7.59 9.90 8.37", "Si 12.51 1.01 8.36", "Si 5.05 7.35 8.36", "Si 1.30 10.49 8.31", "Si 8.76 4.15 8.31", "O -1.52 12.34 8.28", "O 5.94 6.00 8.27", "O 2.19 9.16 8.27", "O 9.65 2.81 8.27", "O 7.25 3.78 7.90", "O -0.20 10.13 7.90", "O 3.55 6.97 7.86", "O 11.01 0.63 7.86", "Si -1.67 10.80 7.83", "Si 5.78 4.46 7.83", "Si 2.08 7.60 7.82", "Si 9.53 1.26 7.82", "O 3.67 1.50 7.75", "O 9.07 7.85 7.75", "O -0.08 4.66 7.73", "O 5.33 11.01 7.73", "Si 4.72 0.35 7.33", "Si 10.12 6.70 7.33", "O 1.93 11.60 7.33", "O 9.38 5.26 7.33", "Si 0.97 3.51 7.31", "Si 6.37 9.85 7.31", "O 0.23 2.08 7.27", "O 5.63 8.42 7.27"]}, "run_times": ["r²SCAN+rVV10 relaxation of the starting surface in our DFT code, with other functionals' single points, 2 runs (120 atoms): 847 to 1,599 s each on 16 vCPUs (AMD EPYC 9755, Intel Xeon).", "r²SCAN+rVV10 relaxations of a gas in our DFT code, with other functionals' single points, 5 runs (2 to 4 atoms): 29 to 1,851 s each on 8 vCPUs (AMD EPYC).", "r²SCAN+rVV10 relaxations with the treatment undone, in our DFT code (120 atoms): 674 s on 16 vCPUs (Intel Xeon).", "HSE06 single points in our DFT code, from r²SCAN+rVV10's states, 2 runs (108 to 120 atoms): 34 to 45 s each on one H100.", "basin hopping on the learned potentials PET-MAD-XS and PET-MAD-S (1.6), 3 runs (108 atoms): 1,085 to 1,447 s each on 16 vCPUs (Intel Xeon).", "r²SCAN+rVV10 relaxations of a coverage's candidates in our DFT code, with other functionals' single points (108 atoms): 2,121 s on 16 vCPUs (Intel Xeon).", "relaxations with a learned potential, and not DFT, 2 runs (108 atoms): 1 s each on one shared H100.", "a look for atoms to remove, on the learned potential PET-MAD-S (1.6): 1 s on 16 vCPUs (AMD EPYC)."]}